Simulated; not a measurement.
{"formula": "NaInCr2O8·2H2O", "space_group": "C2/m", "property": "Seebeck coefficient against doping and temperature", "of": {"carriers": "electrons"}, "method": {"name": "Boltzmann equation at a constant relaxation time, on HSE06's bands with spin–orbit coupling, as our own script fitted them to its levels and r²SCAN's", "program": "The DFT code and BoltzTraP2 26.3.1", "known_error": "In our only tests with gaps over 1 eV in r²SCAN, on three oxides and TiCoSb, whose gaps reach 2.2 eV, it fell short of all 14 measured coefficients, typically by a third."}, "notes": ["BoltzTraP2 interpolated the bands from 254 k-points that symmetry leaves distinct, and misses further points near the edges by about 1 meV.", "Each mass is that of one parabolic band with as many electrons and the same conductivity or Seebeck coefficient.", "The values without an axis are for grains of all orientations side by side. In so low a symmetry the axes are the conductivity's principal ones, which are found anew at each doping and temperature.", "While one sign of carrier conducts, the coefficient depends on how the relaxation time changes with energy, and not on its length. The second set of values has scattering in proportion to the density of states, which in doped crystals missed measurements by more, nearly always falling short, and sometimes had the wrong sign.", "Doping only moves the Fermi level in the static crystal's bands, which is crude at 10²¹ per cm³. Phonon drag and polarons are left out, and whether the crystal can be so doped or so heated isn't calculated.", "The remaining notes are on the crystal's structure and ground state.", "In a chromate or an alkali metal's vanadate, the gap in r²SCAN can be too wide, as four were by 15 to 23% in our tests."], "caution": "Some of these results are doubtful; see the notes after them.", "values": {"net_doping_per_cm3": [1e+18, 1e+19, 1e+20, 1e+21], "seebeck_coefficient_microvolt_per_K": {"300 K": [-748, -549, -352, -160], "600 K": [-798, -600, -401, -201], "900 K": [-824, -626, -427, -227]}, "seebeck_coefficient_with_scattering_by_density_of_states_microvolt_per_K": {"300 K": [-700, -502, -307, -134], "600 K": [-778, -579, -381, -186], "900 K": [-810, -611, -413, -214]}, "seebeck_coefficient_by_axis_microvolt_per_K": {"best conducting": {"300 K": [-745, -547, -350, -158], "600 K": [-797, -599, -400, -201], "900 K": [-826, -627, -428, -229]}, "second": {"300 K": [-749, -551, -353, -163], "600 K": [-803, -605, -406, -207], "900 K": [-829, -630, -432, -232]}, "third": {"300 K": [-749, -551, -353, -159], "600 K": [-792, -593, -394, -193], "900 K": [-814, -615, -417, -216]}}, "conductivity_over_relaxation_time_1e18_per_ohm_m_s": {"300 K": [0.0072, 0.072, 0.72, 6.8], "600 K": [0.0056, 0.056, 0.56, 5.2], "900 K": [0.0043, 0.043, 0.43, 4.0]}, "conductivity_over_relaxation_time_by_axis_1e18_per_ohm_m_s": {"best conducting": {"300 K": [0.0091, 0.091, 0.91, 8.5], "600 K": [0.007, 0.07, 0.7, 6.5], "900 K": [0.0054, 0.054, 0.54, 5.0]}, "second": {"300 K": [0.0075, 0.075, 0.75, 7.1], "600 K": [0.006, 0.06, 0.6, 5.7], "900 K": [0.0047, 0.047, 0.47, 4.5]}, "third": {"300 K": [0.005, 0.05, 0.5, 4.7], "600 K": [0.0038, 0.038, 0.38, 3.5], "900 K": [0.0028, 0.028, 0.28, 2.6]}}, "fermi_level_above_the_conduction_band_bottom_eV": {"300 K": [-0.16, -0.1, -0.04, 0.03], "600 K": [-0.38, -0.26, -0.14, -0.01], "900 K": [-0.62, -0.44, -0.26, -0.07]}, "conductivity_mass_in_electron_masses": {"300 K": [3.9, 3.9, 3.9, 4.2], "600 K": [5.0, 5.0, 5.1, 5.4], "900 K": [6.5, 6.5, 6.6, 7.0]}, "seebeck_mass_in_electron_masses": {"300 K": [7.2, 7.2, 7.1, 6.7], "600 K": [5.3, 5.3, 5.3, 4.9], "900 K": [4.3, 4.3, 4.3, 4.0]}, "highest_power_factor_over_relaxation_time_1e10_W_per_m_K2_s": {"300 K": 17, "600 K": 21, "900 K": 21}, "doping_at_that_power_factor_per_cm3": {"300 K": 9e+20, "600 K": 1e+21, "900 K": 1e+21}, "seebeck_coefficient_at_that_power_factor_microvolt_per_K": {"300 K": -172, "600 K": -201, "900 K": -227}, "gap_of_these_bands_eV": 4.09}, "structure": {"cell": {"a": 10.773, "b": 5.608, "c": 7.323, "beta": 112.5}, "sites": [["Na", "2a", 0, 0, 0], ["In", "2c", 0, 0, 0.5], ["Cr", "4i", 0.386, 0, 0.1765], ["O", "4i", 0.2104, 0, 0.5601], ["O", "4i", 0.251, 0, 0.2222], ["O", "4i", 0.3483, 0, 0.943], ["O", "8j", 0.0232, 0.2547, 0.7278], ["H", "4i", 0.2456, 0, 0.4548], ["H", "4i", 0.2796, 0, 0.6944]], "relaxed_in": "r²SCAN", "starting_structure": "a measured one from the Crystallography Open Database"}, "ground_state": {"method": "r²SCAN", "program": "dft", "energy_above_hull_meV_per_atom": 0, "magnetic_order": "none"}, "notes_on_the_results": {"notes": ["The bands are r²SCAN's, corrected by a fit to HSE06's own levels at 40 k-points. Near the edges the fit misses a point that is left out of it by about 3 meV, on average.", "The bands have a gap of 4.09 eV, against a gap of 2.95 eV in r²SCAN with spin–orbit coupling.", "Within 0.3 eV of their bottom, the conduction bands have minima at a point near k = (0.01, 0.32, 0) (2 valleys), at the zone-boundary point k = (1, 0, −0.5) (one valley), at a point near k = (0.24, 0.4, 0.43) (2 valleys, 0.27 eV higher) and at a point near k = (0.25, 0, 0.32) (2 valleys, 0.30 eV higher). Here k is in the reciprocal axes of the conventional cell. Valleys with a barrier of under 15 meV between them count as one.", "The highest power factor is sought among the dopings of 10¹⁷ to 10²¹ per cm³ that give the coefficient the carriers' own sign, and leave the Fermi level within 0.5 eV of the gap. At 600 and 900 K it is still rising at one of those limits."]}, "run_times": {"this_property": ["r²SCAN+SOC single point with band energies, 5 runs (18 atoms, 48 k-points): from 11 s (bands at 10 k-points) to 26 s (bands at 89 k-points) on 16 vCPUs (AMD EPYC), summing to 1.7 min.", "Gaussian-process model of a hybrid's correction to the bands, 3 runs: 2 to 3 s each on 4 vCPUs (AMD EPYC), summing to 7 s.", "HSE06+SOC single point with band energies, 2 runs (18 atoms, 3×3×3 k-mesh, light settings): 76 s (bands at 12 k-points) and 81 s (bands at 18 k-points) on 16 vCPUs (AMD EPYC).", "BoltzTraP2, band interpolation and Boltzmann transport (18 atoms, 12 bands, 254 irreducible k-points): 6 s on 4 vCPUs (AMD EPYC).", "BoltzTraP2, band interpolation and search for valleys (18 atoms, 12 bands, 254 irreducible k-points): 3 s on 4 vCPUs (AMD EPYC).", "Together these used 71 vCPU-minutes."]}}